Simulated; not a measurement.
{"formula": "GdFe3(BO3)4", "space_group": "R32", "property": "relaxed structure and ground state", "method": {"name": "PBE0", "program": "dft", "in_general": "The crystal is relaxed with density functional theory in a plane-wave PAW code, using PBE0, a hybrid functional with a quarter of exact exchange, with spin. DFT starts from a learned potential's guess (PET-MAD or PET-OMat) where that lies near the starting structure, and from the starting structure too where the guess goes far. A few collinear magnetic orders are tried wherever a moment survives, and the relaxation keeps the starting symmetry unless such an order lowers it. All this is at 0 K, for perfectly ordered crystals, without zero-point energy, spin–orbit coupling, a Hubbard U or long-range dispersion forces. Here r²SCAN relaxes each crystal first and searches its magnetic orders. PBE0 then relaxes it again on a coarser k-mesh, and its energy is corrected to the usual mesh by the change that r²SCAN shows between the two. In HSE06, where we tested it, that leaves an error of about 2 meV per atom in an insulator, and up to 20 in a metal. Where both functionals give a crystal no moments and a gap of over 0.15 eV, and r²SCAN shows that the coarser mesh displaces its structure, that is corrected in the same way."}, "values": {"volume_Å3_per_atom": 10.02, "density_g_per_cm3": 4.64, "formation_energy_eV_per_atom": -2.395, "band_gap_eV": 4.55, "least_direct_gap_eV": 4.55, "magnetic_order": "antiferromagnetic", "net_spin_moment_μB_per_formula_unit": 0.0, "largest_atomic_spin_moment_μB": 6.91}, "structure": {"cell": {"a": 9.551, "c": 7.607}, "sites": [["Gd", "3a", 0, 0, 0], ["Fe", "9d", 0.5489, 0, 0], ["B", "3b", 0, 0, 0.5], ["B", "9e", 0.4488, 0, 0.5], ["O", "9e", 0.5923, 0, 0.5], ["O", "9e", 0.856, 0, 0.5], ["O", "18f", 0.0241, 0.2117, 0.1828]], "relaxed_in": "PBE0", "starting_structure": "a measured one from the Crystallography Open Database", "before_relaxation": {"space_group": "R32", "cell": {"a": 9.52, "c": 7.544}, "sites": [["Gd", "3a", 0, 0, 0], ["Fe", "9d", 0.5499, 0, 0], ["B", "3b", 0, 0, 0.5], ["B", "9e", 0.4474, 0, 0.5], ["O", "9e", 0.5913, 0, 0.5], ["O", "9e", 0.8558, 0, 0.5], ["O", "18f", 0.0254, 0.2125, 0.1824]]}}, "measured": ["Measured at 297 K: a = 9.520 Å and c = 7.544 Å (Klimin et al., Acta Crystallographica B, 2005; COD 2100206). The relaxed volume is 1.5% larger. In the measured cell, the relaxed fractional coordinates put every atom within 0.02 Å of its measured place."], "notes_on_the_results": {"notes": ["Relaxed GdFe₃(BO₃)₄: space group R32, 20 atoms in the primitive cell, 10.02 Å³ per atom, 4.64 g/cm³", "Neighbours: Gd has 6 O at 2.37 Å [distorted GdO₆ trigonal prism; 6 more O at 3.16 Å]. Fe has 6 O (2 at 1.97, 2 at 2.03 and 2 at 2.04 Å) [FeO₆ octahedron, angles 76 to 101°]. B1 and B2 have 3 O at 1.37 to 1.38 Å. O1 and O2 have 1 B at 1.37 to 1.38 Å and 2 Fe at 2.03 to 2.04 Å. O3 has 1 B at 1.37 Å, 1 Fe at 1.97 Å (B–O–Fe 132°) and 1 Gd at 2.37 Å. The shortest Fe–Fe distance is 3.20 Å and Gd–Fe 3.77 Å.", "Formation energy: −2.395 eV per atom, from ferromagnetic hcp Gd (space group P6_3/mmc), ferromagnetic bcc Fe (space group Im-3m), α-rhombohedral B (space group R-3m) and O₂ molecules.", "Magnetism: antiferromagnetic, with no net moment. Fe spins are opposed in all of the Fe–Fe pairs at 3.20 Å and in all at 4.38 Å. Gd spins are opposed in all of the Gd–Gd pairs at 6.07 Å and in none at 7.49 Å. The moments within atomic spheres, whose radii are about 0.4 of each atom's shortest bond and so grow with it, are Gd ±6.91, Fe ±4.07, O3 ±0.06 μB. r²SCAN searched the magnetic orders from ten collinear starts, and its best with opposed spins was then relaxed in PBE0, as were parallel spins. In PBE0 it lies 12.2 meV per Gd or Fe atom below them. In r²SCAN itself, the best order with opposed spins lies 27 meV per Gd or Fe atom below parallel spins.", "r²SCAN had relaxed the crystal to 10.03 Å³ per atom.", "Band gap (PBE0): 4.55 eV, direct. That is in the zone of the magnetic cell, which is twice as large as the crystal's primitive cell and folds its bands. On this structure r²SCAN's gap is 1.91 eV, and its least direct gap is 1.95 eV."]}, "run_times": {"this_calculation": ["r²SCAN single point, 11 runs (spin-polarised): from 10 s (20 atoms, 28 k-points, light settings) to 23 s (40 atoms, 14 k-points, light settings) on 4 vCPUs (AMD EPYC), summing to 2.5 min.", "r²SCAN single point, 7 runs (spin-polarised): from 10 s (40 atoms, 16 k-points, light settings) to 29 s (40 atoms, 108 k-points) on 16 vCPUs, summing to 1.9 min.", "r²SCAN relaxation, 2 runs (spin-polarised): 10 s (20 atoms, 54 k-points, 6 steps) and 33 s (40 atoms, 3×3×3 k-mesh, 5 steps) on 16 vCPUs (AMD EPYC).", "PBE0 single point, 2 runs (spin-polarised): 39 s (20 atoms, 32 k-points) and 2.3 min (40 atoms, 16 k-points) on 16 vCPUs.", "PBEsol+U single point, 2 runs (spin-polarised): 10 s (40 atoms, 9 k-points) and 16 s (20 atoms, 3×3×3 k-mesh) on 4 vCPUs.", "PBE0 single point, 2 runs (spin-polarised): 3.5 min (20 atoms, 32 k-points) and 6.1 min (40 atoms, 16 k-points) on 16 vCPUs.", "PBE0 relaxation, 2 runs (spin-polarised, 4 steps): 80 s (20 atoms, 32 k-points) and 2.3 min (40 atoms, 16 k-points) on 16 vCPUs (AMD EPYC).", "r²SCAN single point with band energies, 2 runs (40 atoms, 108 k-points, spin-polarised): 33 s (bands at 27 k-points) and 35 s (bands at 43 k-points) on 16 vCPUs (AMD EPYC).", "PBE0 single point with band energies (40 atoms, 3×3×3 k-mesh, bands at 2 k-points, spin-polarised): 2.9 min on 16 vCPUs (AMD EPYC).", "Together these used 6.3 vCPU-hours."]}}